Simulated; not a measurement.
{"material": "ScNiGa₂ on AlGaN₂(10-10)", "family": "contacts to nitride semiconductors", "design": {"semiconductor": "AlGaN2", "face": "(10-10)", "contact": "ScNiGa2"}, "name": "ScNiGa₂ on AlGaN₂(10-10)", "semiconductor": "AlGaN2", "semiconductor_face": "(10-10)", "contact": "ScNiGa2", "contact_structure": "relaxed from COD 1522446", "contact_space_group": "Cmcm", "spin": "none, so any magnetic order is left out", "terminating_element": null, "segregated_element": null, "method": "Periodic cells of alternating semiconductor and contact, each with two interfaces and its own orientation of the contact, which takes the strain. The learned potential PET-MAD chose each cell's endings and arrangement. Our DFT code then relaxed all but the semiconductor's middle in r²SCAN (PAW, 480 eV). A barrier joins r²SCAN's Fermi level to the bulk's HSE06 band edges through the electrostatic potential in that middle, with spin–orbit coupling in the valence edge. It is the named face's, and the interface energy is the mean of that face's and the opposite one's. The interface energy is against the bulk semiconductor and the strained contact, whose strain energy is the learned potential's, at the chemical potentials given, which are in the middle of any range that is left free, and against the pure element for any added atoms. That with no reservoir has each cell at the potentials that favour it least, of those that the two crystals allow with the difference between the two mixed elements held as given. A relaxation has settled once its forces are under 0.12 eV/Å and the next step promises under 0.03 eV, or once they are under 0.35 eV/Å and two steps have gained under 0.03 eV.", "check_against_measurements": {"summary": "This method failed its comparison with measurements on such contacts. Against published electron barriers of 13 contacts on GaN and AlN, it was 1.16 eV off (root mean square), though studies of n-type and p-type layers differ by more than that among themselves. Within one study, the difference between two contacts was 1.00 eV off, which is worse than the 0.42 eV of predicting none. AlGaN₂, BN, most compounds and interface energies are unchecked. That comparison came before the search was made to favour stoichiometric faces, and a rerun of most of its cases was still worse than predicting none. The calculated gaps of GaN and AlN are 3.15 and 5.61 eV, against a measured 3.43 (Liu et al., MRS Proceedings) and 6.02 (Physical Review B 82, 075208, 2010). So these values are this method's, and aren't known to be a real contact's.", "properties": {}}, "notes": ["this face is nonpolar, but the ordered crystal's two sides differ, so the barrier is one side's, and is rough, as the potential's slope in the semiconductor's middle is followed in a straight line to the face", "every interface is clean and at 0 K; the search lets the outer 3 to 4 Å of each crystal mix, which for a reactive metal can take up most or all of the contact, as that may be only 11 Å thick", "the search is short and can miss the lowest arrangement, and the barriers have no image lowering or band bending", "the k-mesh is shifted to leave out the zone's centre, so states at a band's very edge aren't sampled; a negative barrier means that the Fermi level lies in the band, and its size is rough", "VASP supplied the band edges' small steps from the k-mesh to the true extrema, and the spin–orbit shift", "the two mixed elements' chemical potentials differ as the energies of formation of AlN and GaN do, or as nearly as the contact allows", "in choosing the cells, any more or less N than a stoichiometric face has was priced at whichever end of the semiconductor's range of chemical potentials favours it least", "AlGaN₂ is an ordered crystal, which stands for the alloy with equal parts"], "caution": "Some of these results are doubtful; see the notes after them.", "electron_barrier_eV": 2.68, "hole_barrier_eV": 1.51, "hse06_band_gap_eV": 4.18, "interface_energy_J_per_m2": -0.57, "interface_energy_with_no_reservoir_J_per_m2": 2.29, "values_are": "means over the cells", "cells_without_a_result": 0, "barrier_standard_error_eV": 0.27, "barrier_standard_error_is": "from the 0.27 eV by which such a contact's cells usually scatter", "chemical_potentials_against_the_elements_eV": {"Al": -2.6, "Ga": -0.65, "N": -0.65, "Sc": -0.75, "Ni": -0.75}, "cells": [{"contact_face": "(110)", "contact_strains_percent": [-1.2, -1.9], "area_angstrom2": 32.1, "formula": "Al15Ga29N34Ni6Sc11", "electron_barrier_eV": 2.68, "hole_barrier_eV": 1.51, "interface_energy_J_per_m2": -0.57, "rough_electron_barrier_at_the_opposite_face_eV": 0.31, "k_mesh": [6, 4, 1], "largest_force_eV_per_angstrom": 0.077, "relaxation_settled": true, "thickest_mixed_layer_angstrom": 2.5, "contact_atoms": 29, "contact_atoms_over_3.6_angstrom_from_the_semiconductors": 14, "structure_from_the_learned_potential": {"lattice_angstrom": [[0.0, 5.098, 0.0], [-6.291, 0.0, 0.0], [0.446, -2.041, 37.523]], "species": ["Ni", "Ga", "Ga", "Ga", "Ga", "Ni", "Ga", "Ga", "Sc", "Sc", "N", "N", "Sc", "Sc", "N", "Al", "N", "Al", "N", "N", "Ga", "Ga", "Al", "N", "Al", "N", "Ga", "N", "Ga", "N", "Al", "N", "Al", "N", "Ga", "N", "Ga", "N", "Al", "N", "Al", "N", "Ga", "N", "Ga", "N", "Al", "N", "Al", "N", "Ga", "N", "Ga", "N", "Al", "N", "Al", "N", "Ga", "N", "Ga", "N", "Al", "Al", "N", "N", "N", "N", "Ga", "Ga", "Al", "N", "Sc", "N", "N", "Ga", "N", "Sc", "Sc", "Ni", "Ga", "Ga", "Ga", "Ga", "Ni", "Sc", "Sc", "Ni", "Ga", "Ga", "Ga", "Ga", "Ni", "Sc", "Sc"], "cartesian_positions_angstrom": [[-0.0, 1.506, -16.053], [-1.841, 2.924, -15.42], [-4.443, 2.92, -15.428], [-1.272, 0.193, -14.335], [-5.01, 0.192, -14.34], [-3.142, 1.639, -13.777], [-1.364, 2.734, -12.722], [-4.917, 2.735, -12.723], [-3.135, 4.896, -12.015], [-6.281, 4.948, -11.764], [-1.581, 0.657, -10.51], [-4.705, 0.658, -10.508], [-3.146, 2.14, -10.3], [-0.001, 2.173, -10.176], [-4.724, 3.114, -8.759], [-1.578, 5.024, -8.723], [-1.567, 3.114, -8.759], [-4.71, 5.024, -8.722], [-6.291, 0.548, -7.792], [-3.145, 0.539, -7.786], [-3.145, 2.525, -7.661], [-6.291, 2.532, -7.62], [-6.29, 0.021, -5.904], [-6.291, 3.229, -5.895], [-3.145, 0.014, -5.906], [-3.146, 3.219, -5.915], [-1.573, 2.55, -4.994], [-1.573, 0.584, -4.994], [-4.718, 2.55, -4.994], [-4.718, 0.584, -4.994], [-4.718, 0.012, -3.178], [-4.718, 3.217, -3.178], [-1.573, 0.012, -3.178], [-1.573, 3.217, -3.178], [-6.291, 2.55, -2.27], [-6.291, 0.584, -2.27], [-3.145, 2.55, -2.27], [-3.145, 0.584, -2.27], [-3.145, 0.012, -0.454], [-3.145, 3.217, -0.454], [-6.291, 0.012, -0.454], [-6.291, 3.217, -0.454], [-4.718, 2.55, 0.454], [-4.718, 0.584, 0.454], [-1.573, 2.55, 0.454], [-1.573, 0.584, 0.454], [-1.573, 0.012, 2.27], [-1.573, 3.217, 2.27], [-4.718, 0.012, 2.27], [-4.718, 3.217, 2.27], [-3.145, 2.55, 3.178], [-3.145, 0.584, 3.178], [-6.291, 2.55, 3.178], [-6.291, 0.584, 3.178], [-6.291, 0.012, 4.994], [-6.291, 3.217, 4.994], [-3.145, 0.012, 4.994], [-3.145, 3.217, 4.994], [-1.577, 2.555, 5.91], [-1.57, 0.591, 5.884], [-4.714, 2.554, 5.906], [-4.721, 0.59, 5.889], [-1.583, 5.118, 7.684], [-4.703, 5.118, 7.693], [-4.708, 3.223, 7.735], [-1.588, 3.223, 7.746], [-3.138, 0.608, 8.56], [-0.006, 0.604, 8.58], [0.002, 2.568, 8.633], [-3.155, 2.558, 8.696], [-6.273, 5.118, 10.351], [-6.282, 3.238, 10.443], [-3.086, 0.078, 10.608], [-3.159, 3.027, 10.631], [-4.848, 0.607, 11.419], [-4.804, 2.569, 11.569], [-1.312, 0.54, 11.614], [-1.467, 2.656, 11.76], [-6.024, 0.281, 13.03], [-5.836, 2.719, 13.986], [-3.895, 3.804, 14.514], [-1.484, 3.804, 14.678], [-4.54, 1.245, 15.521], [-0.861, 1.288, 15.595], [-2.745, 2.597, 16.345], [-5.806, 3.756, 16.7], [-2.695, 5.055, 17.263], [-5.83, 1.06, 17.764], [-3.968, 2.431, 18.406], [-1.415, 2.426, 18.372], [-4.567, 4.801, 19.38], [-0.814, 4.795, 19.37], [-2.684, 1.071, 19.985], [-5.843, 2.192, 20.476], [-2.69, 3.493, 21.061]]}, "structure_relaxed_in_r2scan": {"lattice_angstrom": [[0.0, 5.098, 0.0], [-6.291, 0.0, 0.0], [0.469, -1.829, 37.563]], "species": ["Ni", "Ga", "Ga", "Ga", "Ga", "Ni", "Ga", "Ga", "Sc", "Sc", "N", "N", "Sc", "Sc", "N", "Al", "N", "Al", "N", "N", "Ga", "Ga", "Al", "N", "Al", "N", "Ga", "N", "Ga", "N", "Al", "N", "Al", "N", "Ga", "N", "Ga", "N", "Al", "N", "Al", "N", "Ga", "N", "Ga", "N", "Al", "N", "Al", "N", "Ga", "N", "Ga", "N", "Al", "N", "Al", "N", "Ga", "N", "Ga", "N", "Al", "Al", "N", "N", "N", "N", "Ga", "Ga", "Al", "N", "Sc", "N", "N", "Ga", "N", "Sc", "Sc", "Ni", "Ga", "Ga", "Ga", "Ga", "Ni", "Sc", "Sc", "Ni", "Ga", "Ga", "Ga", "Ga", "Ni", "Sc", "Sc"], "cartesian_positions_angstrom": [[-0.006, 1.378, -16.085], [-1.849, 2.785, -15.426], [-4.439, 2.778, -15.443], [-1.286, 0.089, -14.374], [-5.0, 0.074, -14.382], [-3.15, 1.525, -13.735], [-1.35, 2.692, -12.74], [-4.938, 2.703, -12.741], [-3.141, 4.817, -11.977], [-6.284, 5.055, -11.81], [-1.574, 0.671, -10.476], [-4.714, 0.672, -10.474], [-3.147, 2.142, -10.376], [-0.001, 2.29, -10.257], [-4.726, 3.15, -8.714], [-1.574, 5.058, -8.718], [-1.564, 3.151, -8.715], [-4.715, 5.057, -8.717], [-6.29, 0.567, -7.757], [-3.145, 0.567, -7.761], [-3.145, 2.551, -7.685], [-6.29, 2.545, -7.643], [-6.291, 0.021, -5.919], [-6.291, 3.224, -5.883], [-3.145, 0.019, -5.924], [-3.145, 3.219, -5.901], [-1.573, 2.55, -4.994], [-1.573, 0.584, -4.994], [-4.718, 2.55, -4.994], [-4.718, 0.584, -4.994], [-4.718, 0.012, -3.178], [-4.718, 3.217, -3.178], [-1.573, 0.012, -3.178], [-1.573, 3.217, -3.178], [-6.291, 2.55, -2.27], [-6.291, 0.584, -2.27], [-3.145, 2.55, -2.27], [-3.145, 0.584, -2.27], [-3.145, 0.012, -0.454], [-3.145, 3.217, -0.454], [-6.291, 0.012, -0.454], [-6.291, 3.217, -0.454], [-4.718, 2.55, 0.454], [-4.718, 0.584, 0.454], [-1.573, 2.55, 0.454], [-1.573, 0.584, 0.454], [-1.573, 0.012, 2.27], [-1.573, 3.217, 2.27], [-4.718, 0.012, 2.27], [-4.718, 3.217, 2.27], [-3.145, 2.55, 3.178], [-3.145, 0.584, 3.178], [-6.291, 2.55, 3.178], [-6.291, 0.584, 3.178], [-6.291, 0.012, 4.994], [-6.291, 3.217, 4.994], [-3.145, 0.012, 4.994], [-3.145, 3.217, 4.994], [-1.578, 2.551, 5.925], [-1.57, 0.59, 5.874], [-4.714, 2.549, 5.92], [-4.721, 0.588, 5.878], [-1.586, 5.11, 7.688], [-4.708, 5.109, 7.698], [-4.711, 3.214, 7.731], [-1.589, 3.216, 7.744], [-3.142, 0.599, 8.548], [-0.009, 0.595, 8.566], [0.001, 2.552, 8.643], [-3.158, 2.546, 8.706], [-6.28, 5.102, 10.342], [-6.284, 3.225, 10.43], [-3.088, 0.072, 10.613], [-3.161, 3.02, 10.622], [-4.855, 0.602, 11.386], [-4.808, 2.569, 11.605], [-1.316, 0.535, 11.596], [-1.462, 2.638, 11.752], [-5.999, 0.262, 13.022], [-5.841, 2.724, 13.954], [-3.905, 3.815, 14.532], [-1.48, 3.81, 14.665], [-4.524, 1.275, 15.467], [-0.868, 1.309, 15.536], [-2.746, 2.61, 16.357], [-5.795, 3.824, 16.692], [-2.68, 5.109, 17.233], [-5.785, 1.13, 17.716], [-3.952, 2.517, 18.432], [-1.38, 2.49, 18.368], [-4.544, 4.886, 19.378], [-0.783, 4.866, 19.346], [-2.647, 1.142, 19.986], [-5.829, 2.26, 20.491], [-2.667, 3.586, 21.046]]}}], "notes_on_the_results": {"notes": ["in cell 1 one or more of the contact's atoms have at least four N neighbours, as in their nitride, which the mixed layer's thickness can miss; the barrier is that of this reacted interface", "in its cell the two crystals have mixed, so the interface isn't abrupt: the barrier there is that of the mixed layer found, and not of the contact's own crystal and face, and the interface energy includes the heat of that reaction, as far as this thin cell and short search let it go", "the search could add or remove atoms at the chemical potentials given, as if from a reservoir, and the interface energy includes what that gained; had the two crystals been their only source, with pure elements left over or the alloy's proportions shifted, the same cells would give 2.29 J/m², or less if those elements reacted in turn"]}, "run_times": ["structure search with the learned potential PET-MAD, 4 runs (95 to 205 atoms): 455 to 1,147 s each on 16 vCPUs (AMD EPYC, Intel Xeon).", "r²SCAN relaxation in our DFT code (95 atoms): 265 s on 16 vCPUs (Intel Xeon).", "r²SCAN single point in our DFT code (95 atoms): 363 s on 16 vCPUs (Intel Xeon)."]}